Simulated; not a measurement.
{"formula": "K2B4O7", "space_group": "P-1", "property": "relaxed structure and ground state", "method": {"name": "PBEsol", "program": "VASP 6.6.1", "in_general": "The crystal is relaxed with density functional theory in VASP, a plane-wave PAW code, using PBEsol, a GGA functional, with spin. DFT starts from a learned potential's guess (PET-MAD or PET-OMat) where that lies near the starting structure, and from the starting structure too where the guess goes far. A few collinear magnetic orders are tried wherever a moment survives, and the relaxation keeps the starting symmetry unless such an order lowers it. All this is at 0 K, for perfectly ordered crystals, without zero-point energy, spin–orbit coupling, a Hubbard U or long-range dispersion forces. VASP gives the energies, forces and stresses, and our own optimiser moves the atoms and the cell, with the stress corrected for the finite cutoff."}, "structure": {"cell": {"a": 6.489, "b": 9.636, "c": 10.405, "alpha": 89.36, "beta": 77.4, "gamma": 78.81}, "sites": [["K", "2i", 0.1346, 0.1246, 0.0389], ["K", "2i", 0.1626, 0.5217, 0.1261], ["K", "2i", 0.251, 1.0037, 0.4057], ["K", "2i", 0.2914, 0.6276, 0.5019], ["B", "2i", 0.0494, 0.1522, 0.7296], ["B", "2i", 0.1679, 0.2994, 0.5444], ["B", "2i", 0.3095, 0.9089, 0.7301], ["B", "2i", 0.3123, 0.3125, 0.7472], ["B", "2i", 0.3668, 0.8088, 0.1594], ["B", "2i", 0.3753, 0.5544, 0.812], ["B", "2i", 0.3836, 0.2995, 0.3138], ["B", "2i", 0.4418, 0.775, 0.9067], ["O", "2i", 0.0127, 0.2263, 0.6068], ["O", "2i", 0.1522, 0.8729, 0.1848], ["O", "2i", 0.1519, 0.2317, 0.8039], ["O", "2i", 0.1795, 0.0111, 0.6759], ["O", "2i", 0.1789, 0.3205, 0.4118], ["O", "2i", 0.2675, 0.4445, 0.8301], ["O", "2i", 0.2976, 0.8996, 0.8631], ["O", "2i", 0.2996, 0.3513, 0.609], ["O", "2i", 0.327, 0.6531, 0.9142], ["O", "2i", 0.3518, 0.2572, 0.1882], ["O", "2i", 0.4563, 0.8134, 0.64], ["O", "2i", 0.4612, 0.7641, 0.2629], ["O", "2i", 0.4721, 0.4337, 0.3011], ["O", "2i", 0.4875, 0.8, 0.0336]], "relaxed_in": "PBEsol", "starting_structure": "a measured one from the Crystallography Open Database", "before_relaxation": {"space_group": "P-1", "cell": {"a": 6.484, "b": 9.604, "c": 10.413, "alpha": 89.28, "beta": 77.25, "gamma": 78.75}, "sites": [["K", "2i", 0.1306, 0.1249, 0.0414], ["K", "2i", 0.1639, 0.52, 0.1255], ["K", "2i", 0.2508, 0.9988, 0.4071], ["K", "2i", 0.2876, 0.6257, 0.5026], ["B", "2i", 0.0498, 0.1547, 0.7321], ["B", "2i", 0.1685, 0.3, 0.5461], ["B", "2i", 0.3088, 0.9112, 0.7296], ["B", "2i", 0.3134, 0.3137, 0.7492], ["B", "2i", 0.3668, 0.8075, 0.1562], ["B", "2i", 0.3747, 0.5566, 0.8119], ["B", "2i", 0.3839, 0.2978, 0.3157], ["B", "2i", 0.4431, 0.7772, 0.9055], ["O", "2i", 0.0119, 0.23, 0.6102], ["O", "2i", 0.1519, 0.8687, 0.181], ["O", "2i", 0.1553, 0.2313, 0.8057], ["O", "2i", 0.1762, 0.0121, 0.6775], ["O", "2i", 0.1803, 0.3206, 0.4147], ["O", "2i", 0.2669, 0.4467, 0.8306], ["O", "2i", 0.2982, 0.9015, 0.8621], ["O", "2i", 0.3034, 0.3501, 0.6101], ["O", "2i", 0.329, 0.6545, 0.9134], ["O", "2i", 0.351, 0.2554, 0.1907], ["O", "2i", 0.4554, 0.8167, 0.639], ["O", "2i", 0.4593, 0.7619, 0.2593], ["O", "2i", 0.4749, 0.431, 0.3019], ["O", "2i", 0.4884, 0.8023, 0.0314]]}}, "values": {"volume_Å3_per_atom": 11.97, "density_g_per_cm3": 2.49, "formation_energy_eV_per_atom": -2.461, "band_gap_eV": 4.94, "least_direct_gap_eV": 4.98, "magnetic_order": "none"}, "measured": ["Measured at an unlisted temperature: a = 6.484 Å, b = 9.604 Å, c = 10.413 Å, α = 89.28°, β = 77.25° and γ = 78.75° (Krogh-Moe, Acta Crystallographica B 28, 3089, 1972; COD 2107366). The relaxed volume is 0.4% larger. In the measured cell, the relaxed fractional coordinates put every atom within 0.06 Å of its measured place."], "notes_on_the_results": {"notes": ["Relaxed K₂B₄O₇: space group P-1, 52 atoms in the primitive cell, 11.97 Å³ per atom, 2.49 g/cm³", "Neighbours: K1 has 8 O (6 at 2.63 to 2.84 and 2 at 3.27 to 3.28 Å) [1 more O at 3.49 Å]. K2 has 8 O at 2.65 to 3.43 Å [4 more O at 3.54 to 3.64 Å]. K3 has 10 O at 2.71 to 3.38 Å [1 more O at 3.58 Å]. K4 has 8 O at 2.65 to 2.93 Å [1 more O at 3.37 Å]. B1, B4, B7 and B8 have 4 O at 1.44 to 1.51 Å. B2, B3, B5 and B6 have 3 O at 1.36 to 1.39 Å. O1 and O13 have 2 B at 1.38 to 1.51 Å (117° apart) and 3 K at 2.65 to 3.07 Å. O2, O3, O5, O7, O8 and O12 have 2 B at 1.36 to 1.50 Å (116 to 137° apart) and 2 K at 2.63 to 3.00 Å. O4 and O6 have 2 B at 1.37 to 1.50 Å (128 to 131° apart) and 2 K (1 at 2.68 to 2.75 and 1 at 3.07 to 3.12 Å). O9 has 2 B at 1.38 and 1.50 Å (121° apart) and 3 K (1 at 2.65, 1 at 3.27 and 1 at 3.35 Å). O10 and O11 have 2 B at 1.39 to 1.50 Å (110 to 120° apart) and 3 K (2 at 2.74 to 2.81 and 1 at 3.37 to 3.38 Å). O14 has 2 B at 1.36 and 1.45 Å (133° apart) and 1 K at 2.64 Å. The shortest K–B distance is 3.06 Å and K–K 3.28 Å.", "Formation energy: −2.461 eV per atom, from bcc K (space group Im-3m), α-rhombohedral B (space group R-3m) and O₂ molecules.", "Magnetism: no moments survive from a start with parallel spins.", "Band gap (PBEsol): 4.94 eV, indirect, from the zone-boundary point k = (0.5, 0.5, 0) to Γ. The least direct gap is 4.98 eV, at Γ. Here k is in the reciprocal axes of the conventional cell."]}, "run_times": {"this_calculation": ["The learned potential PET-MAD, first guess at the structure, which DFT may not use (52 atoms): 28 s on 4 vCPUs (Intel Xeon).", "VASP, PBEsol single point, 2 runs (52 atoms): 2.6 min (12 k-points, spin-polarised, light settings) and 7.7 min (40 k-points) on 32 vCPUs.", "The learned potential PET-OMat, finite-difference Hessian to precondition DFT's relaxation (52 atoms): 38 s on 4 vCPUs (AMD EPYC).", "VASP, PBEsol relaxation (52 atoms, 12 k-points, 5 steps): 13 min on 32 vCPUs (AMD EPYC).", "VASP, PBEsol single point with band energies (52 atoms, 18 k-points, bands at 90 k-points): 22 min on 32 vCPUs (AMD EPYC).", "Together these used 24 vCPU-hours."]}}